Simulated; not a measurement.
{"formula": "Nb2AlC", "space_group": "P6_3/mmc", "property": "a first look at the phonon spectrum and its stability", "method": {"name": "harmonic phonons in a learned potential, starting from the crystal as relaxed in r²SCAN", "program": "the learned potential PET-OMat", "settings": {"potential": "PET-OMat"}, "run_in": "PET-OMat", "by_quantity": ["standard entropy: PET-OMat, harmonic, on a structure that the potential relaxed and DFT didn't, at 298 K", "heat capacity: PET-OMat, harmonic, at constant volume, on a structure that the potential relaxed and DFT didn't, at 298 K", "highest phonon at Γ without LO–TO splitting: PET-OMat, harmonic, on a structure that the potential relaxed and DFT didn't"], "in_general": "The potential, and not DFT, relaxes the crystal. Force constants come from moving each atom in a supercell. A potential has no electric fields or spins, so the LO–TO splitting is missing. In PET-MAD, 14 of 217 non-magnetic crystals known at room temperature have imaginary modes, and nine in ten of the stable ones' entropies lie within 8% of measured ones (CRC Handbook; Robie and Hemingway, 1995). The potential gives the forces, and no DFT is run. Our own scripts relax the crystal, and find the force constants and frequencies at the calculated wavevectors. phonopy interpolates, and the scripts sum over its modes."}, "notes": ["Dispersion: every mode's frequency in cm⁻¹ along three lines from Γ, in the reciprocal axes of the conventional cell, up to the wave that doubles the primitive cell. A point with * is interpolated."], "values": {"has_no_imaginary_phonon_by_a_learned_potential": true, "lowest_optical_phonon_at_Γ_(negative_if_imaginary)_by_a_learned_potential_in_cm⁻¹": 77, "highest_phonon_at_Γ_without_the_LO_shift_by_a_learned_potential_in_cm⁻¹": 628, "lowest_phonon_among_the_waves_that_double_the_cell_(negative_if_imaginary)_by_a_learned_potential_in_cm⁻¹": 50, "most_imaginary_phonon_(negative_or_0_if_there_is_none)_by_a_learned_potential_in_cm⁻¹": 0, "top_of_the_phonon_spectrum_by_a_learned_potential_in_cm⁻¹": 640, "mean_phonon_frequency_by_a_learned_potential_in_cm⁻¹": 309, "ratio_of_the_lowest_phonon_gap's_upper_edge_to_its_lower_(1_if_there_is_no_gap)_by_a_learned_potential": 1.18, "zero-point_energy_by_a_learned_potential_in_meV_per_atom": 57.4, "vibrational_entropy_at_298_K_by_a_learned_potential_in_J/(K·mol_of_atoms)": 21.9, "harmonic_heat_capacity_at_298_K_by_a_learned_potential_in_J/(K·mol_of_atoms)": 20.3}, "structure": {"cell": {"a": 3.104, "c": 13.954}, "sites": [["Nb", "4f", "1/3", "2/3", 0.5894], ["Al", "2c", "1/3", "2/3", 0.25], ["C", "2a", 0, 0, 0]], "relaxed_in": "r²SCAN", "starting_structure": "a calculated one from the Materials Project"}, "notes_on_the_results": {"notes": ["Harmonic phonons in the learned potential PET-OMat, which learned PBE, from moving each atom in a supercell at least 10 Å across. The potential itself relaxed the crystal, to 14.82 Å³ per atom, and every value here is for that structure, which DFT didn't relax.", "Stability: no mode is imaginary at the wavevectors that were calculated, and the interpolation finds none between them, though it can miss a weak instability to a uniform strain.", "At Γ the optical modes are at 77 (×2), 112, 142 (×2), 178 (×2), 178 (×2), 195 (×2), 209, 249, 329, 334, 592, 594, 626 (×2) and 628 (×2) cm⁻¹. The whole spectrum's top is 640 cm⁻¹.", "On the zone's boundary, where a wave doubles the cell, the lowest mode at each point is 50 cm⁻¹ at A, 146 cm⁻¹ at M and 149 cm⁻¹ at L. The softest has 86% of its kinetic energy on Nb, and moves the atoms mostly perpendicular to c.", "Branches, with each element's share of their kinetic energy: 16 from 0 to 275 cm⁻¹ (71% Nb, 27% Al); 2 from 324 to 334 cm⁻¹ (85% Al, 15% Nb); 2 from 581 to 598 cm⁻¹ (94% C); 4 from 620 to 640 cm⁻¹ (96% C). The widest gap between them spans 247 cm⁻¹. The lowest gap runs from 275 to 324 cm⁻¹, and the frequency of its upper edge is 1.18 times that of its lower edge.", "The mean frequency is 309 cm⁻¹. By element it is 206 for Nb, 227 for Al and 595 for C. At 298 K the root-mean-square displacement along one axis, averaged over all directions, is 0.055 Å for Nb, 0.089 Å for Al and 0.065 Å for C.", "The zero-point energy is 57.4 meV per atom, and the vibrational free energy, with it, is 27 meV per atom at 298 K, −68 at 600 K and −250 at 1000 K. At 298 K the entropy is 21.9 and the heat capacity at constant volume 20.3 J/(K·mol of atoms), which is 81% of 3R. These leave out anharmonicity, thermal expansion and any part of the electrons or spins.", "Along (ζ, 0, 0), ζ = 0: 0 (×3), 77 (×2), 112, 142 (×2), 178 (×2), 178 (×2), 195 (×2), 209, 249, 329, 334, 592, 594, 626 (×2), 628 (×2); ζ = 1/8*: 60, 65, 82, 98, 102, 110, 144, 172, 178, 179, 181, 182, 197, 203, 222, 253, 328, 333, 595, 596, 623, 623, 625, 626; ζ = 1/4*: 82, 109, 123, 136, 149, 163, 175, 180, 182, 188, 197, 202, 208, 224, 245, 264, 326, 328, 594, 597, 622, 622, 623, 624; ζ = 3/8*: 125, 138, 152, 166, 169, 170, 190, 194, 197, 206, 218, 222, 244, 248, 256, 274, 325, 329, 586, 589, 624, 625, 631, 632; ζ = 1/2: 146, 152, 156, 159, 182, 186, 192, 198, 206, 208, 227, 241, 251, 257, 269, 271, 326, 330, 581, 583, 624, 627, 638, 640.", "Along (ζ, ζ, 0), ζ = 0: as above; ζ = 1/6: 83, 135, 136, 156, 157, 170, 171, 188, 190, 198, 200, 214, 215, 226, 250, 266, 326, 326, 593, 597, 621, 621, 625, 625; ζ = 1/4*: 125, 152, 180, 182, 190, 192, 193, 210, 211, 214, 224, 230, 244, 244, 254, 270, 324, 327, 586, 589, 628, 629 (×2), 630; ζ = 1/3: 146 (×2), 193, 198 (×2), 204, 212, 224 (×2), 224 (×2), 226, 251, 253 (×2), 257, 325 (×2), 584, 587, 631 (×2), 632 (×2); ζ = 1/2: 146, 152, 156, 159, 182, 186, 192, 198, 206, 208, 227, 241, 251, 257, 269, 271, 326, 330, 581, 583, 624, 627, 638, 640.", "Along (0, 0, ζ), ζ = 0: as above; ζ = 1/8*: 13 (×2), 19, 75 (×2), 109, 143 (×2), 174 (×2), 182 (×2), 195 (×2), 211, 248, 329, 334, 592, 594, 626 (×2), 628 (×2); ζ = 1/4*: 26 (×2), 37, 69 (×2), 100, 147 (×2), 169 (×2), 185 (×2), 194 (×2), 216, 244, 330, 334, 593, 594, 627 (×2), 628 (×2); ζ = 3/8*: 38 (×2), 55, 60 (×2), 87, 152 (×2), 163 (×2), 188 (×2), 193 (×2), 224, 239, 331, 333, 593, 593, 627 (×2), 627 (×2); ζ = 1/2: 50 (×4), 72 (×2), 158 (×4), 191 (×4), 232 (×2), 332 (×2), 593 (×2), 627 (×4)."]}, "run_times": {"this_calculation": ["The learned potential PET-OMat, relaxation, and finite-displacement phonons in a supercell (192 atoms, 48 displacements): 43 s on 4 vCPUs (AMD EPYC).", "phonopy, phonon spectrum and thermal properties from given force constants (8 atoms): 2 s on 4 vCPUs (AMD EPYC).", "phonopy, phonon dispersion from given force constants (8 atoms): 2 s on 4 vCPUs (AMD EPYC).", "Together these used 3.1 vCPU-minutes."]}}